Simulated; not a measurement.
{"formula": "Ba2PI", "space_group": "R-3m", "property": "refractive index and optical absorption", "method": {"name": "r²SCAN+rVV10 by independent particles, moved to HSE06's gap, without excitons, local fields, phonons or spin–orbit coupling", "program": "dft", "known_error": "In our tests on 54 crystals with direct gaps over 1.2 eV, it missed the refractive index measured below the gap by 3% on average, while Abbe numbers were about a quarter too high, and absorption near the edge was often only half the measured."}, "notes": ["If p, d or f levels of I form a band edge, spin–orbit coupling mixes them, which can brighten a weak or forbidden transition, though not one that parity forbids.", "The onsets share the error of HSE06's gap. In our tests on 150 semiconductors to which it gave 1 to 4 eV, HSE06 missed the measured gap by 0.3 eV on average, and was up to about 1 eV too narrow in ionic ones.", "Coordinates of k are in the reciprocal axes of the conventional cell.", "The remaining notes are on the crystal's structure and ground state.", "The gap in r²SCAN+rVV10 is typically 20 to 30% too narrow, by our tests."], "caution": "Some of these results are doubtful; see the notes after them.", "structure": {"cell": {"a": 4.728, "c": 24.734}, "sites": [["Ba", "6c", 0, 0, 0.2664], ["P", "3a", 0, 0, 0], ["I", "3b", 0, 0, 0.5]], "relaxed_in": "r²SCAN+rVV10", "starting_structure": "a calculated one, made by putting other elements into a structure from the Materials Project or the Crystallography Open Database and relaxing it with the learned potential PET-OMat"}, "values": {"refractive_index_at_long_wavelengths": 2.34, "electronic_permittivity": 5.46, "refractive_index_at_589_nm": 2.71, "refractive_index_at_589_nm_by_polarisation": {"across c": 2.72, "along c": 2.67}, "birefringence_at_long_wavelengths": 0.006, "birefringence_at_589_nm": 0.049, "abbe_number": null, "onset_of_direct_absorption_at_1_per_μm_eV": 1.93, "onset_above_band_gap_eV": 0.02, "onset_of_direct_absorption_at_10_per_μm_eV": 2.56, "direct_absorption_at_589_nm_per_μm": 4.7, "efficiency_of_an_ideal_solar_cell_0.5_μm_thick_by_direct_absorption_percent": 23.9}, "ground_state": {"method": "r²SCAN+rVV10", "program": "dft", "energy_above_hull_meV_per_atom": 0, "magnetic_order": "none"}, "notes_on_the_results": {"notes": ["Every transition is moved up by 0.46 eV, which makes the least direct gap 1.91 eV, as in HSE06. That is also its band gap.", "The transition across r²SCAN+rVV10's least direct gap, at the zone-boundary point k = (0, 0.5, 1), is weak: its Kane energy 2|p|²/m is 0.36 eV, as a mean over polarisations (0.53 across c and 0.00 along c). The first transition at that point whose mean Kane energy is 1 eV or more lies 3.05 eV higher.", "The polarisations' onsets lie close together: their spread, from where one reaches 1 per μm to where all do, is 0.04 eV.", "Up to 9 eV, the mean ε₂, smoothed by 0.1 eV, has peaks of 5.7 at 4.6 eV, 5.8 at 5.2 eV, 6.3 at 6.7 eV and 5.2 at 8.0 eV.", "Light of 589 nm lies above the direct gap, so the index there is the real part of a complex one, which we haven't tested and which can change fast with the wavelength. The mean index rises by 0.1217 from 656 to 486 nm, for an Abbe number of 14.0, which doesn't count, since the crystal absorbs at or near those wavelengths.", "Sunlight (AM1.5G) offers 16.6 mA/cm² above the band gap of 1.91 eV, of which a film 500 nm thick on a mirror, with no reflection at its front, absorbs 16.1. With only the radiative loss of a perfect absorber with that gap, a film's efficiency would be 23.9%."]}, "run_times": {"this_property": ["HSE06 single point with band energies (4 atoms, 108 k-points, bands at 2 k-points): 17 s on 16 vCPUs (Intel Xeon).", "r²SCAN+rVV10 single point with independent-particle optics (4 atoms, 108 k-points, 59 bands, k·p interpolation between the k-points): 35 s on 4 vCPUs (Intel Xeon).", "r²SCAN+rVV10 single point with independent-particle optics (4 atoms, 108 k-points, 1 k-point for the optics, 18 empty bands): 5 s on 4 vCPUs (AMD EPYC).", "Together these used 7.2 vCPU-minutes."]}}